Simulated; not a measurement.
{"formula": "RuI2Cl2", "space_group": "Cmmm", "property": "magnetic ground state among collinear orders", "method": {"name": "r²SCAN+rVV10", "program": "dft", "known_error": "On oxides and halides that come out as metals without a U in our tests, it told rightly whether a magnet has a net moment or is an antiferromagnet in 25 of 44, and gave moments to 32 of 38 that have no magnetic order. Its competing phases and elements may have used any of our builds. Put on one zero, their energies agreed within 0.13 meV per atom in nine of ten, but about one magnetic run in fifty ended in another state."}, "notes": ["The moments are spins alone, and a site's is that within a sphere whose radius is about 0.4 of its atom's shortest bond. That holds only a third to three quarters of a 4d or 5d ion's spin.", "The values with spin–orbit coupling rest on a further run, with no atom moved and the spins started along c. All the others leave it out.", "Without a U, r²SCAN+rVV10 can turn an insulating oxide or halide with moments into a metal.", "The magnetic orders were compared without spin–orbit coupling, which is strong on Ru, and can change which is lowest.", "r²SCAN+rVV10 can give a metal moments that are too large, or that the real one lacks, and can choose the wrong order."], "caution": "Some of these results are doubtful; see the notes after them.", "values": {"magnetic_order": "ferromagnetic", "kind_of_order_is_decided_in_this_method": false, "net_moment_μB_per_formula_unit": 0.76, "magnetisation_T": 0.063, "site_moments_μB": {"Ru": 0.58, "Cl": [0.06, 0.02]}, "spin_polarisation_at_fermi_level_percent": -74, "with_spin_orbit": {"sizes_of_spin_moments_μB": {"Ru": 0.6}, "net_spin_moment_μB_per_formula_unit": 0.78}, "without_it_on_the_same_k_points": {"sizes_of_spin_moments_μB": {"Ru": 0.61}, "net_spin_moment_μB_per_formula_unit": 0.8}, "list_of_orders": [{"order": "parallel spins", "energy_meV_per_magnetic_atom": 0}, {"order": "spins opposed in none of the Ru–Ru pairs at 3.21 Å and half at 6.62 Å", "energy_meV_per_magnetic_atom": 0.5}, {"order": "spins opposed in none of the Ru–Ru pairs at 3.21 Å and all at 6.62 Å", "energy_meV_per_magnetic_atom": 2.7}, {"order": "spins opposed in half of the Ru–Ru pairs at 3.21 Å and none at 6.62 Å", "energy_meV_per_magnetic_atom": 36}, {"order": "spins opposed in all of the Ru–Ru pairs at 3.21 Å and half at 6.62 Å (0.2 μB on Ru)", "energy_meV_per_magnetic_atom": 80}]}, "structure": {"cell": {"a": 9.412, "b": 9.305, "c": 3.209}, "sites": [["Ru", "2a", 0, 0, 0], ["I", "4g", 0.2846, 0, 0], ["Cl", "4j", 0, 0.1857, 0.5]], "relaxed_in": "r²SCAN+rVV10", "starting_structure": "a calculated one, made by putting other elements into a structure from the Materials Project or the Crystallography Open Database and relaxing it with the learned potential PET-OMat"}, "ground_state": {"method": "r²SCAN+rVV10", "program": "dft", "energy_above_hull_meV_per_atom": 17}, "notes_on_the_results": {"notes": ["By their coarse meshes of k-points, the list's energies can be several meV off.", "The polarisation is averaged over about 0.1 eV, and is negative since it favours the minority spin.", "The magnetic order is undecided, since an order that lay near or below parallel spins in rougher runs has no final run on this structure. The values are for the lowest that has one.", "This is the lowest state found from 13 collinear starts. The list's distances and energies, per Ru, are from rougher runs with fewer k-points, on the structure to which parallel spins first relaxed. With the two compared states relaxed and with the full k-points, the best other state lies 7.4 meV per Ru higher. The list leaves out further states, from +42 up.", "Parallel spins gain 14.8 meV per Ru by a distortion that changes the crystal's symmetry, to which an opposed order led.", "A distortion to a lower symmetry shifts atoms by up to 0.09 Å, which is averaged out in the structure that is given. Before that averaging, Ru has 4 Cl (2 at 2.35 and 2 at 2.37 Å).", "Another order, which lay 0.5 meV per Ru above parallel spins in the rougher runs, has no final run on this state's structure. So their lead may be smaller."]}}